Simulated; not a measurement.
{"formula": "BaPdPuSe3", "space_group": "Cmcm", "property": "relaxed structure and formation energy", "method": {"name": "r²SCAN+rVV10", "program": "dft", "known_error": "On compounds of Pa to Cm in our tests, with or without rVV10, it missed over 50 measured formation enthalpies by 0.07 to 0.08 eV per atom and 147 volumes by 2.2% on average."}, "notes": ["A learned potential took the relaxation's first steps, and DFT finished it. No distortion of lower symmetry was looked for, except any that an order of spins or orbitals brings, so the crystal may be unstable against one.", "The values with spin–orbit coupling rest on a further run, with no atom moved and the spins started along c. All the others leave it out. With Pa to Cm we haven't tested the coupling's effect on the formation energy against measurement, and it can differ much between functionals and between programs.", "The hull is built from a list of measured and predicted phases of these elements, in the same method. Most of those were relaxed by a learned potential and then loosely by DFT, which in a few left the potential's cell as it was.", "In our tests the cohesive energies of 22 transition metals missed by 0.4 eV per atom on average, and a compound carries its elements' errors in proportion.", "In our tests the cohesive energies of Th to Cm missed by up to 1 eV per atom.", "The density takes Pu's mass number as 244.", "A label such as Se1 counts that element's sites, in the structure's order.", "Our list of phases has no other structure of this formula, so none was compared.", "A partly filled 5f shell has several states in r²SCAN, and a calculation can end in one that is up to 0.1 eV per atom above the lowest, with another gap and another ranking of the magnetic orders. In our tests, r²SCAN's volumes for metals with moments on plutonium ran from 6% too small to 10% too large.", "The moments on plutonium are the spins alone, without the orbital moment, which opposes the spin and is usually as large or larger. The real moments on plutonium, and their order, may be quite different, and in many such metals they vanish. With five 5f electrons plutonium's real moment is about 1 μB at most, and with six it is zero, so a larger spin here doesn't mean a larger real moment.", "Plutonium has no stable isotope, so this crystal is radioactive.", "r²SCAN+rVV10 can give a metal moments that are too large, or that the real one lacks, and can choose the wrong order."], "caution": "Some of these results are doubtful; see the notes after them.", "values": {"formation_energy_eV_per_atom": -1.687, "energy_above_hull_meV_per_atom": 0, "cohesive_energy_eV_per_atom": 4.77, "band_gap_eV": 0.0, "states_at_fermi_level_per_eV_per_atom": 0.35, "unenhanced_sommerfeld_coefficient_mJ_per_K2_per_mol_of_atoms": 0.83, "density_g_per_cm3": 7.77, "volume_Å3_per_atom": 25.82, "magnetic_order": "antiferromagnetic", "kind_of_order_is_decided_in_this_method": true, "net_moment_μB_per_formula_unit": 0.0, "formation_energy_with_spin_orbit_eV_per_atom": -1.688, "band_gap_with_spin_orbit_eV": 0.0, "states_at_fermi_level_with_spin_orbit_per_eV_per_atom": 0.31, "dimensions_of_bonding": 3, "is_polar": false, "nearest_neighbours_Å": {"Pd–Se": 2.55, "Pu–Se": 2.82, "Ba–Se": 3.23}, "neighbours": {"Ba": "8 Se (2 at 3.23, 4 at 3.38 and 2 at 3.54 Å)", "Pd": "4 Se (2 at 2.55 and 2 at 2.57 Å) [PdSe₄ tetrahedron]", "Pu": "6 Se (2 at 2.82 and 4 at 2.89 Å) [PuSe₆ octahedron, angles 86 to 94°]", "Se1": "2 Pd at 2.57 Å (111° apart), 2 Pu at 2.82 Å and 2 Ba at 3.23 Å", "Se2": "1 Pd at 2.55 Å, 2 Pu at 2.89 Å and 3 Ba (2 at 3.38 and 1 at 3.54 Å)"}, "shortest_distances_of_other_pairs_Å": {"Pd–Pu": 3.41, "Ba–Pd": 3.71}, "lowest_mixture_of_other_formulas": [{"formula": "BaPu2Se4", "space_group": "Pnma", "share_of_atoms": 0.583, "formation_energy_eV_per_atom": -2.074, "structure_is_by_analogy": true}, {"formula": "Pd7Se4", "space_group": "P2_12_12", "share_of_atoms": 0.204, "formation_energy_eV_per_atom": -0.303, "structure_is_from": "the Materials Project"}, {"formula": "BaSe", "space_group": "Fm-3m", "share_of_atoms": 0.167, "formation_energy_eV_per_atom": -2.395, "structure_is_from": "the Materials Project"}, {"formula": "Pd4Se", "space_group": "P-42_1c", "share_of_atoms": 0.046, "formation_energy_eV_per_atom": -0.178, "structure_is_from": "the Materials Project"}], "energy_above_that_mixture_meV_per_atom": -8}, "structure": {"cell": {"a": 4.234, "b": 13.867, "c": 10.556}, "sites": [["Ba", "4c", 0, 0.2515, 0.25], ["Pd", "4c", 0, 0.5319, 0.25], ["Pu", "4a", 0, 0, 0], ["Se", "4c", 0, 0.9274, 0.25], ["Se", "8f", 0, 0.3636, 0.5515]], "relaxed_in": "r²SCAN+rVV10", "before_relaxation": {"source": "a calculated one from the Open Quantum Materials Database", "space_group": "Cmcm", "cell": {"a": 4.244, "b": 14.089, "c": 10.601}, "sites": [["Ba", "4c", 0, 0.2512, 0.25], ["Pd", "4c", 0, 0.5319, 0.25], ["Pu", "4a", 0, 0, 0], ["Se", "4c", 0, 0.928, 0.25], ["Se", "8f", 0, 0.3653, 0.5514]]}}, "notes_on_the_results": {"notes": ["The states at the Fermi level are averaged over about 0.1 eV. Its bands overlap so little that this average may be what gives it most of them, so they and the Sommerfeld coefficient are only rough.", "Through its 8 Se, Ba shares faces with 2 Ba, edges with 4 Ba, 3 Pd and 6 Pu, and corners with 4 Pd and 4 Pu. Through its 4 Se, Pd shares edges with 3 Ba and 4 Pu, and corners with 4 Ba and 2 Pd (Pd–Se–Pd 111°). Through its 6 Se, Pu shares edges with 6 Ba, 4 Pd and 2 Pu, and corners with 4 Ba and 2 Pu (Pu–Se–Pu 138°).", "The formation energy is relative to bcc Ba, fcc Pd (ferromagnetic in r²SCAN+rVV10, unlike the real metal; the moments lower that metal by about 10 meV per Pd atom), distorted δ-Pu (not its usual form, antiferromagnetic in r²SCAN+rVV10, unlike the real metal) and trigonal Se.", "Any gap is under 0.05 eV, as the valence and conduction bands touch or nearly do. DFT can miss strong correlation in the 5f bands of plutonium, so the real states at the Fermi level may be quite different.", "With spin–orbit coupling any gap is at most 0.05 eV."]}, "run_times": {"relaxation_and_ground_state": ["The learned potential PET-OMat, first guess at the structure, which DFT may not use (12 atoms): 9 s on 4 vCPUs (AMD EPYC).", "r²SCAN+rVV10 single point (12 atoms, 48 k-points, spin-polarised): 3.1 min on 4 vCPUs (Intel Xeon).", "r²SCAN+rVV10 single point, 15 runs (spin-polarised): from 41 s (12 atoms, 160 k-points, light settings) to 4.7 min (24 atoms, 144 k-points) on 16 vCPUs, summing to 30 min.", "r²SCAN+rVV10 relaxation (12 atoms, 144 k-points, spin-polarised, 6 steps): 4.7 min on 16 vCPUs (Intel Xeon).", "r²SCAN+rVV10 single point with band energies (24 atoms, 144 k-points, bands at 99 k-points, spin-polarised): 6.0 min on 16 vCPUs (Intel Xeon).", "r²SCAN+rVV10 single point with density of states (24 atoms, 63 k-points, 504-point k-mesh for the density of states, spin-polarised): 4.1 min on 16 vCPUs (Intel Xeon).", "r²SCAN+rVV10+SOC single point with density of states (24 atoms, 63 k-points, 504-point k-mesh for the density of states): 41 min on 16 vCPUs (AMD EPYC).", "r²SCAN+rVV10+SOC single point with band energies (24 atoms, 63 k-points, bands at 14 k-points): 37 min on 16 vCPUs (Intel Xeon).", "Together these used 33 vCPU-hours."]}}